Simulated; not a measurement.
{"formula": "YTaO4", "space_group": "P2_1/c", "property": "band gap under pressure", "method": {"name": "r²SCAN, from cells of slightly less and more volume with the shape and atoms relaxed, at 0 K", "program": "dft", "known_error": "In our tests of r²SCAN on nine mostly stiff crystals without moments, the gap's dE/d ln V was on average 1.0 eV from the measured one and its dE/dP 7 meV per GPa, though a soft crystal's error per GPa can be many times that."}, "notes": ["The slopes leave out spin–orbit coupling, which can change them.", "The remaining notes are on the crystal's structure and ground state.", "In a wide-gap oxide of Ti, V, Nb, Ta, Mo or W, the gap in r²SCAN is typically 0 to 15% below the measured edge of absorption, by our tests."], "caution": "The crystal's structure or ground state is in some doubt; see the notes after the results.", "structure": {"cell": {"a": 5.847, "b": 4.958, "c": 5.769, "beta": 110.11}, "sites": [["Y", "2a", 0, 0, 0], ["Ta", "2d", 0.5, 0, 0.5], ["O", "4e", 0.1766, 0.1584, 0.3821], ["O", "4e", 0.3793, 0.715, 0.6844]], "relaxed_in": "r²SCAN", "starting_structure": "a calculated one from the Alexandria database"}, "values": {"gap_slope_with_pressure_meV_per_GPa": 15.0, "gap_slope_with_log_volume_eV": -2.82, "least_direct_gap_slope_with_log_volume_eV": -2.82, "hydrostatic_bulk_modulus_GPa": 188}, "ground_state": {"method": "r²SCAN", "program": "dft", "energy_above_hull_meV_per_atom": 83, "band_gap_eV": 3.27, "band_gap_with_spin_orbit_eV": 3.25, "magnetic_order": "none"}, "notes_on_the_results": {"notes": ["With 2% less and more volume (steps of 0.02 in ln V), and the shape and atoms relaxed, the pressure changes by +3.91 and −3.63 GPa, which is a bulk modulus of 188 GPa. Each 1% of volume changes a by 0.48%, b by 0.25% and c by 0.38%, and the angles too.", "The r²SCAN gap changes by +59 meV when squeezed and by −54 meV when stretched, so dE/d ln V is −2.82 eV and dE/dP is 15.0 meV per GPa.", "The gap stays direct, so the least direct gap has nearly the same slope.", "The remaining notes are on the crystal's structure and ground state.", "The crystal lies 83 meV per atom above another structure of this formula, a measured one (COD 1535553) in space group P2/c."]}, "run_times": {"this_property": ["r²SCAN relaxation in a fixed cell, 9 runs (12 atoms, 240 k-points): from 7 s (1 step) to 14 s (4 steps) on 16 vCPUs (AMD EPYC), summing to 94 s.", "r²SCAN single point with band energies, 3 runs (12 atoms, bands at 75 k-points): from 11 s (60 k-points) to 14 s (64 k-points) on 4 vCPUs (AMD EPYC), summing to 37 s.", "Together these used 28 vCPU-minutes."]}}